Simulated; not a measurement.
{"material": "Cmcm Pd₃Te₂(010) on P6₃/mmc PdTe(10-10)", "family": "joints between two conductors", "design": {"substrate": "PdTe", "film": "Pd3Te2", "fit": 1}, "method": "One abrupt interface between two stoichiometric slabs in vacuum, at 0 K, with the film strained to the substrate. Indices are on the axes of each space group's standard setting. Each crystal was relaxed beforehand in r²SCAN+rVV10 in VASP. The learned potential PET-MAD ranked its faces and endings, and with D3 chose the arrangement, and but for magnetic metals and some other magnets set the film's thinning and inner displacements and each slab's far face, which DFT holds as they are. r²SCAN+rVV10 in our DFT code (PAW, 480 eV, dipole correction) relaxed up to 6 Å on each side of the interface, and the same atoms of each slab alone, for up to three pairs of endings. The values are those of the pair with the highest work of separation less the cost of its two cuts, which is the potential's less what the bare slabs gain in DFT.", "check_against_measurements": {"summary": "The works were compared with published values for 30 pairs. The 6 pairs of solid elements, whose values rest on estimated surface energies, were 0.27 J/m² off (root mean square), but the 24 of a metal on a carbide, nitride or boride, mostly measured as liquid drops and then raised by 28% (the median by which the solid metals' calculated surface energies exceed their liquids' measured surface tensions), were 1.3 J/m² too high on average, and their differences hardly beat predicting none (1.15 against 1.26 J/m²). The work functions of 41 faces, nearly all of elements, were 0.31 eV off, and 0.11 eV too low on average. Works between other compounds, and the distance, are unchecked. About a fifth of the library was added after this comparison: most of its magnets, ordered alloys and semimetals, every crystal of over 24 atoms, and those with Pr, Nd or a noble gas.", "properties": {"work of separation": {"bar": "missed, with an error in a change of 1.18 J/m², against a bar of 0.45 and 1.44 for predicting no change", "least_change_taken_as_resolved": "1.45 J/m²"}, "contact potential": {"bar": "missed, with an error in a change of 0.41 eV, against a bar of 0.30 and 0.82 for predicting no change", "least_change_taken_as_resolved": "0.45 eV"}}}, "warnings": ["Nothing tests how far the two crystals would react in time, or whether this interface could be grown. Other faces, endings or oxygen contents can give very different values."], "substrate": {"formula": "PdTe", "space_group": "P6_3/mmc", "lattice_lengths_A": [4.17, 4.17, 5.708], "face": "(10-10)", "cells_in_the_ending": 1, "outer_planes_before_relaxing": "Te, Pd₂ at 1.2 Å, Te at 2.4 Å", "on_the_relaxed_bare_face": "each element's outermost atom lies at a depth of 0.0 Å for Te and 1.2 Å for Pd", "bare_work_function_eV": 4.96}, "film": {"formula": "Pd3Te2", "space_group": "Cmcm", "lattice_lengths_A": [3.875, 12.691, 7.969], "face": "(010)", "cells_in_the_ending": 1, "outer_planes_before_relaxing": "Pd₂, Te₂ at 1.1 Å, Pd₂ at 2.2 Å", "on_the_relaxed_bare_face": "each element's outermost atom lies at a depth of 0.0 Å for Pd and 0.4 Å for Te", "note": "The lattice lengths are the unstrained crystal's, and the bare levels the strained film's.", "bare_work_function_eV": 4.71}, "fit": "3 cells of Pd₃Te₂(010) on 4 of PdTe(10-10), with [001] along [1-210], in 95.2 Å² and 124 atoms; the film is strained by +4.7% and −1.8% in the plane and −1.5% along its normal", "values": {"work_of_separation_J_per_m2": 1.06, "shortest_distance_across_A": 2.6, "contact_potential_eV": -0.25}, "standard_errors": {}, "definitions": {"work_of_separation_J_per_m2": "The energy to part the interface into two relaxed slabs, with the film still strained.", "shortest_distance_across_A": "The shortest distance between an atom of the substrate and one of the film.", "contact_potential_eV": "The film's work function less the substrate's, on the bare faces that join."}, "search": ["the learned potential PET-MAD, with D3's dispersion, relaxed 30 placings of 3 pairs of endings, and has a work of separation of 1.11 J/m² for this one", "PdTe ends, before relaxing and in one cell of its face, in Te, Pd₂ at 1.2 Å, Te at 2.4 Å", "Pd₃Te₂ ends, before relaxing and in one cell of its face, in Pd₂, Te₂ at 1.1 Å, Pd₂ at 2.2 Å"], "other_endings": ["in the same DFT with Pd₃Te₂ ending in Pd, Te₂ at 0.4 Å, Pd at 0.8 Å, Pd₂ at 2.5 Å, which ranks 0.15 J/m² behind: contact potential −0.12 eV and work of separation 0.90 J/m², with a bare work function of 4.84 eV for Pd₃Te₂ and Pd–Te nearest across (its joined cell's furthest atom, of Te, moved 0.34 Å)", "in the same DFT with Pd₃Te₂ ending in Te, Pd₂ at 1.2 Å, Pd at 2.9 Å (the cut goes through a plane of Te₂, and leaves it partly filled, with Te), which ranks 0.32 J/m² behind: contact potential +0.02 eV and work of separation 0.78 J/m², with a bare work function of 4.98 eV for Pd₃Te₂ and Te–Pd nearest across (its joined cell's furthest atom, of Te, moved 0.46 Å)"], "bonding": "shortest distance across 2.60 Å (Pd–Te, the film's atom first); contacts within 1.17 times their covalent radii and 0.7 Å of both atoms' shortest: Pd–Te 6.3 per nm² at 2.60–2.68 Å, Pd–Pd 4.2 per nm² at 3.23–3.25 Å", "structure": {"cell_A": [[8.34, 0.0, 0.0], [0.0, 11.417, 0.0], [0.0, 0.0, 40.32]], "symbols": "Te Pd Pd Te Te Pd Pd Te Te Pd Pd Te Te Pd Pd Te Te Pd Pd Te Te Pd Pd Te Te Pd Pd Te Te Pd Pd Te Te Pd Pd Te Te Pd Pd Te Te Pd Pd Te Te Pd Pd Te Te Pd Pd Te Te Pd Pd Te Te Pd Pd Te Te Pd Pd Te Pd Te Te Pd Pd Pd Te Te Pd Pd Pd Te Te Pd Pd Pd Te Te Pd Pd Pd Te Te Pd Pd Pd Te Te Pd Pd Pd Te Te Pd Pd Pd Te Te Pd Pd Pd Te Te Pd Pd Pd Te Te Pd Pd Pd Te Te Pd Pd Pd Te Te Pd Pd", "substrate_atoms": 64, "positions_from_the_learned_potential_A": [[0.01, 1.41, 7.39], [2.09, 0.01, 8.59], [2.09, 2.82, 8.59], [4.18, 4.27, 9.61], [2.09, 1.42, 10.98], [0.0, 11.4, 12.11], [8.34, 2.86, 12.12], [2.08, 4.28, 13.31], [0.0, 1.43, 14.51], [2.08, 0.03, 15.69], [2.1, 2.87, 15.76], [4.18, 4.29, 16.96], [2.1, 1.5, 18.21], [0.01, 0.03, 19.15], [0.02, 2.9, 19.37], [2.13, 4.32, 20.52], [0.01, 7.12, 7.39], [2.09, 5.72, 8.59], [2.09, 8.53, 8.59], [4.18, 9.98, 9.61], [2.09, 7.13, 10.98], [0.0, 5.69, 12.11], [8.34, 8.57, 12.12], [2.08, 9.99, 13.31], [0.0, 7.14, 14.51], [2.1, 5.71, 15.75], [2.08, 8.55, 15.7], [4.17, 10.01, 16.78], [2.1, 7.1, 18.18], [0.02, 5.7, 19.35], [0.01, 8.55, 19.15], [2.1, 9.99, 20.21], [4.18, 1.41, 7.39], [6.26, 0.01, 8.59], [6.26, 2.82, 8.59], [0.01, 4.27, 9.61], [6.26, 1.42, 10.98], [4.17, 11.4, 12.11], [4.17, 2.86, 12.12], [6.26, 4.28, 13.31], [4.17, 1.43, 14.51], [6.26, 0.03, 15.69], [6.24, 2.87, 15.75], [0.01, 4.29, 16.92], [6.26, 1.5, 18.2], [4.18, 0.01, 19.11], [4.19, 2.84, 19.51], [6.25, 4.33, 20.53], [4.18, 7.12, 7.39], [6.26, 5.72, 8.59], [6.26, 8.53, 8.59], [0.01, 9.98, 9.61], [6.26, 7.13, 10.98], [4.17, 5.69, 12.11], [4.17, 8.57, 12.12], [6.26, 9.99, 13.31], [4.17, 7.14, 14.51], [6.24, 5.71, 15.74], [6.26, 8.55, 15.7], [8.34, 10.01, 16.8], [6.26, 7.1, 18.18], [4.19, 5.77, 19.49], [4.18, 8.58, 19.1], [6.26, 10.0, 20.21], [0.02, 10.07, 32.93], [2.07, 8.17, 32.79], [6.32, 8.17, 32.8], [4.19, 10.07, 32.31], [6.74, 10.07, 30.73], [1.64, 10.08, 30.73], [4.19, 10.07, 29.72], [0.02, 0.56, 29.55], [5.73, 8.16, 28.58], [2.66, 8.18, 28.58], [0.03, 8.17, 26.92], [2.11, 10.07, 26.5], [6.28, 10.06, 26.5], [4.19, 0.62, 26.18], [6.87, 0.63, 24.49], [1.52, 0.64, 24.49], [4.19, 0.63, 23.56], [0.02, 10.07, 23.32], [5.72, 10.08, 22.76], [2.66, 10.08, 22.75], [0.02, 2.46, 32.93], [2.07, 0.56, 32.79], [6.32, 0.56, 32.8], [4.19, 2.45, 32.31], [6.74, 2.46, 30.73], [1.64, 2.46, 30.73], [4.19, 2.46, 29.72], [0.02, 4.36, 29.55], [5.73, 0.55, 28.58], [2.66, 0.56, 28.58], [0.02, 0.55, 26.92], [2.07, 2.5, 26.49], [6.32, 2.48, 26.5], [4.2, 4.37, 26.18], [6.89, 4.36, 24.41], [1.45, 4.36, 24.41], [4.18, 4.36, 23.56], [0.02, 2.42, 23.04], [5.66, 2.47, 22.36], [2.71, 2.46, 22.36], [0.02, 6.26, 32.93], [2.07, 4.36, 32.79], [6.32, 4.36, 32.8], [4.19, 6.26, 32.31], [6.74, 6.27, 30.73], [1.64, 6.27, 30.73], [4.19, 6.26, 29.72], [0.02, 8.17, 29.55], [5.73, 4.35, 28.58], [2.66, 4.37, 28.58], [0.02, 4.36, 26.91], [2.08, 6.24, 26.49], [6.32, 6.24, 26.49], [4.19, 8.1, 26.16], [6.87, 8.07, 24.47], [1.52, 8.07, 24.47], [4.19, 8.08, 23.53], [0.02, 6.29, 23.02], [5.67, 6.23, 22.33], [2.72, 6.24, 22.31]], "relaxed_positions_A": [[0.01, 1.41, 7.39], [2.09, 0.01, 8.59], [2.09, 2.82, 8.59], [4.18, 4.27, 9.61], [2.09, 1.42, 10.98], [0.0, 11.4, 12.11], [8.34, 2.86, 12.12], [2.08, 4.28, 13.31], [0.0, 1.43, 14.51], [2.08, 0.03, 15.7], [2.11, 2.86, 15.74], [4.17, 4.29, 16.96], [2.1, 1.51, 18.19], [0.01, 0.05, 19.09], [0.01, 2.92, 19.3], [2.13, 4.32, 20.53], [0.01, 7.12, 7.39], [2.09, 5.72, 8.59], [2.09, 8.53, 8.59], [4.18, 9.98, 9.61], [2.09, 7.13, 10.98], [0.0, 5.69, 12.11], [8.34, 8.57, 12.12], [2.08, 9.99, 13.31], [0.0, 7.14, 14.51], [2.11, 5.71, 15.74], [2.09, 8.55, 15.7], [4.17, 10.0, 16.76], [2.09, 7.09, 18.18], [0.01, 5.68, 19.28], [0.01, 8.55, 19.1], [2.09, 10.0, 20.19], [4.18, 1.41, 7.39], [6.26, 0.01, 8.59], [6.26, 2.82, 8.59], [0.01, 4.27, 9.61], [6.26, 1.42, 10.98], [4.17, 11.4, 12.11], [4.17, 2.86, 12.12], [6.26, 4.28, 13.31], [4.17, 1.43, 14.51], [6.26, 0.03, 15.7], [6.23, 2.86, 15.74], [0.0, 4.29, 16.85], [6.26, 1.51, 18.19], [4.18, 0.02, 19.07], [4.18, 2.83, 19.51], [6.24, 4.32, 20.53], [4.18, 7.12, 7.39], [6.26, 5.72, 8.59], [6.26, 8.53, 8.59], [0.01, 9.98, 9.61], [6.26, 7.13, 10.98], [4.17, 5.69, 12.11], [4.17, 8.57, 12.12], [6.26, 9.99, 13.31], [4.17, 7.14, 14.51], [6.23, 5.71, 15.74], [6.26, 8.55, 15.7], [8.34, 10.0, 16.77], [6.26, 7.09, 18.18], [4.18, 5.78, 19.49], [4.18, 8.58, 19.07], [6.27, 10.0, 20.19], [0.02, 10.06, 32.95], [2.07, 8.16, 32.81], [6.32, 8.16, 32.82], [4.19, 10.06, 32.32], [6.74, 10.06, 30.75], [1.64, 10.07, 30.74], [4.19, 10.06, 29.74], [0.02, 0.55, 29.56], [5.73, 8.15, 28.6], [2.66, 8.17, 28.6], [0.02, 8.15, 26.93], [2.1, 10.06, 26.53], [6.29, 10.05, 26.53], [4.19, 0.6, 26.18], [6.9, 0.62, 24.47], [1.49, 0.62, 24.47], [4.19, 0.62, 23.57], [0.02, 10.06, 23.31], [5.71, 10.07, 22.73], [2.68, 10.07, 22.73], [0.02, 2.45, 32.95], [2.07, 0.55, 32.81], [6.32, 0.55, 32.82], [4.19, 2.45, 32.32], [6.74, 2.45, 30.75], [1.64, 2.45, 30.74], [4.19, 2.45, 29.74], [0.02, 4.35, 29.56], [5.73, 0.54, 28.6], [2.66, 0.56, 28.6], [0.02, 0.56, 26.94], [2.07, 2.48, 26.49], [6.32, 2.48, 26.49], [4.2, 4.35, 26.21], [6.91, 4.35, 24.43], [1.46, 4.35, 24.43], [4.19, 4.35, 23.62], [0.02, 2.42, 23.07], [5.66, 2.47, 22.37], [2.72, 2.47, 22.37], [0.02, 6.26, 32.95], [2.07, 4.36, 32.81], [6.32, 4.35, 32.82], [4.19, 6.25, 32.32], [6.74, 6.26, 30.75], [1.64, 6.26, 30.74], [4.19, 6.25, 29.74], [0.02, 8.16, 29.56], [5.73, 4.34, 28.6], [2.66, 4.36, 28.6], [0.02, 4.36, 26.93], [2.07, 6.23, 26.49], [6.31, 6.23, 26.49], [4.19, 8.1, 26.16], [6.9, 8.08, 24.46], [1.49, 8.08, 24.46], [4.19, 8.08, 23.54], [0.02, 6.28, 23.06], [5.67, 6.2, 22.35], [2.72, 6.21, 22.35]], "largest_force_eV_per_A": 0.02}, "run_times": ["structure search with the learned potential PET-MAD and D3 (124 atoms): 181 s on 16 vCPUs (AMD EPYC).", "r²SCAN+rVV10 relaxation of a slab in our DFT code, 7 runs (60 to 124 atoms): 65 to 904 s each on 16 vCPUs (Intel Xeon).", "r²SCAN+rVV10 single point of a slab in our DFT code, 7 runs (60 to 124 atoms): 88 to 475 s each on 16 vCPUs (Intel Xeon)."]}